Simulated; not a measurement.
{"material": "amorphous SiO₂/largely crystalline HfO₂ with an oxide layer of 75% Al and 25% Gd", "family": "dipole layers between amorphous silica and largely crystalline hafnia", "design": {"dopant": "Al", "codopant": "Gd", "share": 25}, "added_cations_1e14_per_cm2": {"Al": 5.44, "Gd": 1.81}, "method": "Learned potentials made this structure. NEP89 quenched the two films, and PET-MAD relaxed them, and then, with every mass set to 25 u, melted the middle of the stack at 5000 K, held it at 3200 K for 4.5 ps, cooled it to 1400 K in 9 ps and then to 100 K, and relaxed it. r²SCAN in VASP at 420 eV (PAW, Γ point, dipole correction) then relaxed it for up to 12 steps, towards 0.12 eV/Å. Atoms tagged 0 stayed where the potentials put them, and those tagged 2 moved as one body. A threshold shift is the vacuum step of a blank, which is the same stack with a layer of HfO₂, less this stack's. The learned potential is poor for open 4f shells, so it melted Y in place of Gd, and only the DFT relaxation tells the two apart. There Gd is trivalent, with its 4f electrons held in the core, so their levels are left out of the gap. Our DFT code has no PAW file of Eu, Gd or Yb with 4f in the core, so VASP calculated these cells. The undoped ones are our DFT code's.", "check_against_measurements": "This method missed its check: for six elements, differences between mean shifts were 0.32 V off, where 0.25 was allowed and predicting no change gives 0.44. That supports a large change's direction, and not its size. The other quantities are unchecked. Measured with Al alone, in other stacks: +40 mV for each 10¹⁴/cm² (Suarez-Segovia et al., IEEE Electron Device Letters), and +0.12 V for 0.56 nm of its oxide (Zheng et al., IEEE Transactions on Electron Devices, 2022). Measured with Gd alone, in other stacks: about −0.35 V from a cap of unknown dose, though +0.11 V without the gate's silicon overlayer (Caraveo-Frescas et al., Applied Physics Letters, 2012).", "limits": "There is no silicon channel, gate metal or fixed charge, and the layer was put at the interface by hand. The potentials have no explicit long-range electrostatics. PET-MAD's energies favour large dipoles more than r²SCAN's do, so it probably exaggerates differences between layers. The slab's free faces can set its gap. The melt's height is fixed by an assumed volume for each oxide, which the added thickness mostly repeats.", "note": "This is one small glass. Its step scatters from glass to glass by 0.6 to 1.2 V, depending on the layer, so only the mean of many is a prediction. A state's shares are of its weight inside VASP's PAW spheres, and another division would give other shares.", "zero_of_the_shifts": "The blank only adds HfO₂ to HfO₂, which should shift nothing, yet its vacuum step lies 0.26 ± 0.05 V from that of the stack with no layer, for an unknown cause. So the zero of these shifts is unsure by about that much, and those from the blank were mostly more negative than the measured ones. This layer's mean shift is negative from the blank and positive from the stack with no layer, so the calculation doesn't show which way it moves a threshold.", "threshold_shift_of_all_cells_V": {"mean": -0.094, "standard_error": 0.076, "cells": 127, "mean_from_the_stack_with_no_layer": 0.171}, "r2SCAN": {"vacuum_step_hafnia_less_silica_eV": -0.52, "slab_gap_eV": 4.208, "highest_filled_state_shares": {"Si": 0.0, "O": 0.96, "Hf": 0.01, "Gd": 0.01, "Al": 0.01}, "lowest_empty_state_shares": {"Si": 0.32, "O": 0.67, "Hf": 0.0, "Gd": 0.01, "Al": 0.0}, "threshold_shift_V": -0.876, "largest_force_left_eV_per_angstrom": 0.184, "dopants": {"Al": {"effective_coordination_number": 3.89, "oxygen_bond_angstrom": 1.774, "share_of_its_oxygens_on_Si": 0.32, "share_of_its_oxygens_on_Hf": 0.53}, "Gd": {"effective_coordination_number": 4.67, "oxygen_bond_angstrom": 2.228, "share_of_its_oxygens_on_Si": 0.27, "share_of_its_oxygens_on_Hf": 0.55}}, "Si_O_Si_bridges": 44, "oxygens_on_one_Si": 7, "O_O_bonds": 0}, "structure_from_the_learned_potentials": {"cell_angstrom": [10.5, 10.5, 29.0], "elements": "Si O O Si O O O O O O O O O O Si O O O O Si O Si O Si O O O Si O O Si O Si Si O O O O O Si O O Si Si Si Si Si O O O O O O Si Si O O O Si Si Si Si O O O O O O Si Si O O O O Hf O O Hf Hf O O Hf O O O O O Hf Hf O O Hf Hf O O Hf O O O O O Hf O O O Hf Hf Hf O O Hf O O O Hf O O O O O O O O Hf O Hf Hf Hf Hf O O O O O O O O Hf Hf Hf Hf O O O Gd O Al O Al O Al O O O O O O Al Gd Al O Al O O", "tags": "10011111001101001000000010101101100110010001010000011001001111001111100122122122222111111222112121112121222112121222112211221121211122121222111111111111111111111111", "positions_angstrom": [[5.445, 5.145, 10.087], [6.033, 1.217, 6.499], [3.886, 8.082, 8.815], [2.937, 3.451, 11.092], [0.781, 0.772, 13.858], [0.6, 6.56, 12.02], [9.618, 0.247, 10.479], [6.77, 4.346, 10.59], [4.447, 2.524, 8.226], [1.002, 2.716, 5.463], [3.557, 3.033, 12.509], [7.831, 2.418, 11.983], [8.086, 0.843, 8.185], [1.57, 7.931, 10.002], [3.244, 1.565, 8.756], [6.092, 9.52, 8.031], [1.504, 4.104, 11.417], [9.304, 9.105, 8.234], [6.905, 5.936, 6.228], [1.547, 9.244, 6.066], [5.449, 5.414, 8.478], [9.769, 4.477, 8.695], [0.288, 3.91, 7.595], [2.596, 6.413, 6.189], [5.758, 2.187, 13.657], [10.462, 9.365, 5.787], [6.788, 0.056, 12.557], [6.982, 0.121, 7.202], [3.124, 7.154, 12.025], [4.015, 4.428, 10.387], [2.14, 1.703, 6.077], [9.309, 4.566, 11.821], [4.674, 6.921, 12.372], [4.805, 9.402, 9.002], [7.857, 9.764, 6.133], [8.949, 3.362, 9.571], [2.656, 9.644, 14.793], [8.753, 5.523, 8.005], [1.642, 5.239, 5.591], [4.204, 1.868, 13.374], [5.622, 3.816, 6.327], [9.032, 7.354, 6.17], [8.516, 5.862, 6.441], [7.191, 1.53, 13.194], [4.952, 2.414, 6.675], [1.268, 9.748, 13.841], [9.152, 8.893, 6.599], [4.192, 6.049, 6.17], [2.104, 0.169, 5.525], [2.278, 7.878, 5.484], [9.487, 4.816, 5.58], [2.791, 2.089, 10.201], [1.485, 9.142, 12.349], [5.515, 5.344, 6.842], [2.284, 7.912, 8.567], [5.295, 9.589, 10.533], [2.138, 6.531, 7.744], [2.01, 1.713, 7.713], [9.08, 10.448, 9.102], [1.668, 7.717, 11.608], [0.255, 5.144, 11.311], [8.193, 3.659, 11.014], [3.814, 0.082, 8.593], [1.738, 9.137, 7.67], [0.112, 5.394, 9.72], [8.104, 1.354, 14.482], [5.44, 6.504, 10.999], [4.202, 0.402, 12.609], [5.386, 9.898, 12.112], [0.465, 4.179, 6.005], [3.65, 2.209, 5.728], [5.277, 8.426, 12.875], [7.309, 10.069, 23.471], [2.061, 3.058, 23.488], [7.587, 8.288, 19.38], [2.062, 10.063, 23.476], [4.505, 6.555, 23.537], [2.399, 8.33, 19.473], [5.934, 3.058, 21.997], [9.749, 3.062, 23.534], [7.309, 3.066, 23.464], [0.689, 10.064, 22.005], [9.75, 6.566, 23.528], [10.415, 2.314, 16.005], [3.19, 1.748, 14.674], [8.618, 1.512, 17.604], [3.73, 5.008, 17.92], [4.994, 3.342, 17.772], [7.633, 4.753, 19.441], [2.061, 6.566, 23.487], [4.505, 3.053, 23.532], [0.691, 3.065, 22.014], [2.361, 4.769, 19.363], [8.748, 2.975, 19.64], [10.074, 4.813, 21.719], [4.954, 10.055, 18.1], [2.098, 8.311, 21.525], [8.667, 10.085, 19.501], [6.202, 10.066, 19.821], [3.457, 2.908, 19.174], [7.346, 8.313, 21.52], [10.138, 6.44, 18.201], [10.072, 8.314, 21.713], [0.956, 6.437, 19.763], [2.1, 4.816, 21.532], [8.604, 8.314, 23.102], [3.353, 1.306, 23.11], [7.407, 1.39, 19.352], [1.081, 4.628, 17.594], [7.347, 4.821, 21.516], [2.331, 1.234, 19.351], [4.504, 10.056, 23.535], [9.035, 8.116, 17.726], [9.75, 10.064, 23.528], [8.6, 1.313, 23.099], [7.344, 1.314, 21.513], [5.101, 10.058, 15.945], [3.472, 6.609, 19.731], [10.073, 1.317, 21.715], [4.818, 1.307, 21.713], [3.527, 10.069, 19.64], [6.285, 4.896, 17.958], [4.823, 4.81, 21.722], [3.353, 8.305, 23.11], [6.22, 3.111, 19.848], [4.958, 6.609, 18.225], [8.601, 4.813, 23.102], [10.169, 9.969, 18.227], [5.935, 10.059, 22.002], [0.967, 3.147, 19.809], [2.656, 5.9, 15.422], [1.042, 8.364, 17.907], [2.097, 1.318, 21.525], [4.821, 8.307, 21.719], [3.651, 8.285, 17.775], [7.311, 6.565, 23.481], [5.885, 1.413, 17.945], [0.692, 6.564, 22.01], [5.94, 6.56, 22.007], [3.356, 4.807, 23.115], [10.154, 2.986, 18.118], [6.257, 8.378, 17.835], [0.971, 9.951, 19.913], [6.214, 6.644, 19.868], [6.118, 8.232, 15.187], [0.121, 6.592, 16.132], [3.574, 0.366, 15.708], [9.662, 10.029, 16.228], [4.338, 5.33, 15.21], [0.739, 1.202, 18.143], [9.553, 8.245, 15.706], [4.727, 3.751, 15.872], [3.268, 0.73, 17.395], [9.056, 4.756, 17.892], [1.167, 3.955, 14.484], [8.707, 6.555, 19.675], [4.902, 5.963, 13.623], [1.128, 2.276, 14.691], [2.185, 7.868, 16.05], [1.138, 5.085, 15.767], [5.058, 6.646, 16.154], [9.077, 1.159, 15.886], [8.08, 7.898, 14.966], [0.465, 8.579, 14.629]]}, "structure_after_r2SCAN": {"cell_angstrom": [10.5, 10.5, 29.0], "elements": "Si O O Si O O O O O O O O O O Si O O O O Si O Si O Si O O O Si O O Si O Si Si O O O O O Si O O Si Si Si Si Si O O O O O O Si Si O O O Si Si Si Si O O O O O O Si Si O O O O Hf O O Hf Hf O O Hf O O O O O Hf Hf O O Hf Hf O O Hf O O O O O Hf O O O Hf Hf Hf O O Hf O O O Hf O O O O O O O O Hf O Hf Hf Hf Hf O O O O O O O O Hf Hf Hf Hf O O O Gd O Al O Al O Al O O O O O O Al Gd Al O Al O O", "tags": "10011111001101001000000010101101100110010001010000011001001111001111100122122122222111111222112121112121222112121222112211221121211122121222111111111111111111111111", "positions_angstrom": [[5.481, 5.114, 10.075], [6.033, 1.217, 6.499], [3.886, 8.082, 8.815], [2.976, 3.436, 11.104], [0.841, 0.658, 13.788], [0.62, 6.517, 12.024], [9.742, 0.317, 10.415], [6.787, 4.284, 10.569], [4.447, 2.524, 8.226], [1.002, 2.716, 5.463], [3.628, 2.993, 12.502], [7.854, 2.324, 11.912], [8.086, 0.843, 8.185], [1.56, 7.881, 9.985], [3.244, 1.565, 8.756], [6.092, 9.52, 8.031], [1.546, 4.088, 11.409], [9.304, 9.105, 8.234], [6.905, 5.936, 6.228], [1.547, 9.244, 6.066], [5.449, 5.414, 8.478], [9.769, 4.477, 8.695], [0.288, 3.91, 7.595], [2.596, 6.413, 6.189], [5.841, 2.084, 13.616], [10.462, 9.365, 5.787], [6.85, -0.052, 12.537], [6.982, 0.121, 7.202], [3.164, 7.06, 11.961], [4.05, 4.416, 10.404], [2.14, 1.703, 6.077], [9.326, 4.492, 11.806], [4.72, 6.854, 12.311], [4.805, 9.402, 9.002], [7.857, 9.764, 6.133], [8.954, 3.334, 9.533], [2.765, 9.551, 14.689], [8.753, 5.523, 8.005], [1.642, 5.239, 5.591], [4.279, 1.811, 13.339], [5.622, 3.816, 6.327], [9.032, 7.354, 6.17], [8.516, 5.862, 6.441], [7.272, 1.429, 13.145], [4.952, 2.414, 6.675], [1.362, 9.647, 13.776], [9.152, 8.893, 6.599], [4.192, 6.049, 6.17], [2.104, 0.169, 5.525], [2.278, 7.878, 5.484], [9.487, 4.816, 5.58], [2.81, 2.082, 10.206], [1.572, 9.089, 12.27], [5.515, 5.344, 6.842], [2.284, 7.912, 8.567], [5.332, 9.558, 10.514], [2.138, 6.531, 7.744], [2.01, 1.713, 7.713], [9.128, 10.474, 9.081], [1.703, 7.644, 11.578], [0.271, 5.095, 11.327], [8.213, 3.594, 10.987], [3.814, 0.082, 8.593], [1.738, 9.137, 7.67], [0.113, 5.365, 9.737], [8.23, 1.261, 14.396], [5.513, 6.496, 10.941], [4.258, 0.354, 12.561], [5.43, 9.827, 12.095], [0.465, 4.179, 6.005], [3.65, 2.209, 5.728], [5.293, 8.353, 12.834], [7.48, 9.868, 23.29], [2.232, 2.856, 23.307], [7.743, 8.092, 19.206], [2.232, 9.861, 23.295], [4.675, 6.354, 23.356], [2.559, 8.151, 19.314], [6.104, 2.857, 21.816], [9.919, 2.86, 23.353], [7.479, 2.864, 23.283], [0.859, 9.862, 21.823], [9.921, 6.364, 23.347], [10.563, 2.168, 15.925], [3.242, 1.649, 14.622], [8.753, 1.334, 17.469], [3.888, 4.803, 17.792], [5.143, 3.151, 17.656], [7.788, 4.554, 19.275], [2.232, 6.364, 23.306], [4.675, 2.851, 23.351], [0.861, 2.863, 21.832], [2.504, 4.575, 19.206], [8.889, 2.777, 19.491], [10.244, 4.611, 21.538], [5.101, 9.866, 17.974], [2.268, 8.109, 21.344], [8.815, 9.882, 19.323], [6.361, 9.856, 19.652], [3.596, 2.719, 19.032], [7.516, 8.111, 21.338], [10.285, 6.231, 18.052], [10.243, 8.113, 21.532], [1.103, 6.242, 19.599], [2.271, 4.614, 21.35], [8.774, 8.112, 22.92], [3.524, 1.104, 22.929], [7.563, 1.191, 19.187], [1.221, 4.456, 17.44], [7.518, 4.619, 21.334], [2.48, 1.048, 19.198], [4.675, 9.854, 23.354], [9.207, 7.924, 17.572], [9.921, 9.862, 23.346], [8.771, 1.112, 22.917], [7.515, 1.112, 21.332], [5.208, 9.916, 15.822], [3.611, 6.419, 19.566], [10.243, 1.115, 21.533], [4.988, 1.105, 21.532], [3.681, 9.888, 19.503], [6.428, 4.71, 17.813], [4.993, 4.608, 21.541], [3.524, 8.104, 22.929], [6.373, 2.922, 19.671], [5.098, 6.405, 18.099], [8.771, 4.611, 22.921], [10.335, 9.767, 18.085], [6.105, 9.857, 21.821], [1.119, 2.963, 19.647], [2.778, 5.65, 15.28], [1.212, 8.176, 17.741], [2.268, 1.116, 21.344], [4.992, 8.105, 21.538], [3.833, 8.113, 17.663], [7.481, 6.363, 23.3], [6.021, 1.216, 17.817], [0.862, 6.362, 21.829], [6.11, 6.358, 21.826], [3.527, 4.605, 22.934], [10.298, 2.797, 17.99], [6.416, 8.192, 17.658], [1.13, 9.741, 19.747], [6.369, 6.464, 19.704], [6.268, 8.058, 15.108], [0.25, 6.412, 15.988], [3.687, 0.241, 15.616], [9.808, 9.866, 16.099], [4.464, 5.132, 15.095], [0.867, 1.004, 18.025], [9.715, 8.053, 15.604], [4.88, 3.558, 15.749], [3.397, 0.563, 17.299], [9.208, 4.557, 17.755], [1.188, 3.81, 14.302], [8.851, 6.364, 19.496], [4.983, 5.85, 13.518], [1.246, 2.146, 14.597], [2.405, 7.674, 15.89], [1.226, 4.911, 15.611], [5.139, 6.461, 16.04], [9.236, 0.999, 15.768], [8.248, 7.737, 14.834], [0.617, 8.427, 14.535]]}, "run_times": ["melt and quench of 2 cells with the learned potential PET-MAD, 64 runs (164 atoms): 2,095 to 5,584 s each on 4 vCPUs (AMD EPYC, Intel Xeon).", "r²SCAN relaxation in VASP, 128 runs (164 atoms): 663 to 18,390 s each on 16 vCPUs (AMD EPYC, Intel Xeon).", "HSE06 single point in VASP, 4 runs (164 atoms): 1,049 to 1,639 s each on 16 vCPUs (AMD EPYC, Intel Xeon)."]}